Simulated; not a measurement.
{"formula": "VCoNi14", "space_group": "Amm2", "property": "magnetocrystalline anisotropy and orbital moments", "method": {"name": "r²SCAN with spin–orbit coupling, in the projected form, by second variation, summed by tetrahedra, without the spins' canting", "program": "dft", "known_error": "On 20 ferromagnetic metals in our tests, given their measured structures and orders, it had the measured easy direction for 16 and the anisotropy constant within a factor of two for 10, but another order can reverse its sign. r²SCAN has no unique form for spins that can tilt. On 60 random magnets with small cells, in the DFT code but with smearing, older PAW data and coarser k-meshes, the spin–orbit part in its multicollinear form, which we trust less, differed from the projected form's by a median of 21%, and had the other sign for 6."}, "notes": ["The anisotropy field is 2K/M, the magnetic hardness is √(K/μ₀M²), and the bound on the energy product is for a coercivity as large as that field.", "The anisotropy is for 0 K, and includes the dipolar energy. We haven't tested the orbital moments against measurements.", "The remaining notes are on the crystal's structure and ground state.", "r²SCAN puts the magnetic metals Cr, Fe and Co too low in energy beside many of their compounds, so one that has been made can seem unstable, most of all where that element is among its competing phases.", "r²SCAN can give a metal moments that are too large, or that the real one lacks, and can choose the wrong order."], "values": {"anisotropy_constant_MJ_per_m3": 0.14, "anisotropy_energy_meV_per_magnetic_atom": 0.011, "easy_axis": "c", "hard_axis": "a", "direction_is_clear_of_the_k_point_error": true, "anisotropy_field_T": 0.56, "magnetic_hardness_parameter": 0.66, "bound_on_the_energy_product_kJ_per_m3": 81, "spin_magnetisation_T": 0.64, "orbital_moments_μB": {"spins along c": {"V": -0.016, "Co": 0.064, "Ni1": 0.051, "Ni2": 0.063, "Ni3": 0.06, "Ni4": 0.039, "Ni5": 0.034, "Ni6": 0.049, "Ni7": 0.039}, "spins along b": {"V": -0.006, "Co": 0.073, "Ni1": 0.05, "Ni2": 0.061, "Ni3": 0.064, "Ni4": 0.04, "Ni5": 0.024, "Ni6": 0.049, "Ni7": 0.039}}}, "structure": {"cell": {"a": 8.087, "b": 4.925, "c": 8.562}, "sites": [["V", "2a", 0, 0, 0], ["Co", "2a", 0, 0, 0.5009], ["Ni", "2b", 0.5, 0, 0.1692], ["Ni", "2b", 0.5, 0, 0.669], ["Ni", "4c", 0.2485, 0, 0.3365], ["Ni", "4c", 0.2498, 0, 0.8358], ["Ni", "4d", 0, 0.249, 0.7503], ["Ni", "4e", 0.5, 0.2496, 0.9189], ["Ni", "8f", 0.2493, 0.249, 0.5856]], "relaxed_in": "r²SCAN", "starting_structure": "a calculated one from the Alexandria database"}, "ground_state": {"method": "r²SCAN", "program": "dft", "energy_above_hull_meV_per_atom": 55, "magnetic_order": "ferrimagnetic"}, "notes_on_the_results": {"notes": ["In the calculated order, spins are opposed in all of the Co–V pairs at 2.46 Å and in none of the Ni1–Ni2 pairs at 2.46 Å. An element's sites are numbered as they come in the structure. The real crystal's pattern can be another.", "Spin–orbit coupling is added to the collinear state by second variation. In r²SCAN the spin moments within atomic spheres are V −1.00, Co 1.75, Ni1 0.75, Ni2 0.76, Ni3 0.87, Ni4 0.62, Ni5 0.48, Ni6 0.81, Ni7 0.65 μB. The magnetic atoms are taken to be those of V, Co, Ni1, Ni2, Ni3, Ni4, Ni6 and Ni7.", "The easiest direction is c. Spins along b cost 0.0109 meV per magnetic atom more, and along a, the hardest, 0.0449. The barrier between the first two is K = 0.143 MJ/m³, to within about 0.040 from the k-points and how they are summed.", "In meV per magnetic atom, the energy along b less that along c is made of +0.0032 from spin–orbit coupling in second variation with smearing, +0.0049 from removing the smearing and +0.0028 from the dipolar fields between the atoms (without a sample's shape). Half the change in each element's spin–orbit energy is V +0.0008, Co −0.0006, Ni +0.0032. That splits what two elements cause together equally between them, and would add up to the first part if second order were exact. The shares leave out what removing the smearing adds, so they are at best a rough guide to which element causes the anisotropy.", "Orbital moments are means over a site's atoms, projected on orthogonalised (Löwdin) atomic orbitals, in second variation, and positive where parallel to the atom's spin.", "The dipolar part is summed over the spin density of the run without spin–orbit coupling. It leaves out each atom's field on itself, taking an atom to be all the points that lie nearest to it.", "In its projected form, r²SCAN sees the spin density only along the direction that is being tested, so a tilt of the spins away from that direction has no exchange field. Symmetry lets the spins cant when they lie along some of these directions. The projected form leaves out the energy of that canting, which can exceed the whole anisotropy, and reverse its sign.", "The finest k-mesh has 6,912 points. The directions' energies are summed on it by tetrahedra, which have no smearing but converge more slowly with the k-mesh. The density, the spin and orbital moments and the elements' shares have a Gaussian smearing of 0.1 eV. The PAW data and the cutoff, of 561 eV, are the defaults of the DFT code."]}, "run_times": {"this_property": ["r²SCAN single point (16 atoms, 256 k-points, spin-polarised): 71 s on 8 vCPUs (Intel Xeon).", "NumPy and SciPy, dipolar sum over the spin density: 5 s on 8 vCPUs (Intel Xeon).", "r²SCAN single point with force-theorem magnetic anisotropy, continued from the converged state, 2 runs (16 atoms, 256 k-points, spin-polarised): 12 min (2,048-point k-mesh for the non-self-consistent bands) and 28 min (6,912-point k-mesh for the non-self-consistent bands) on 8 vCPUs (Intel Xeon).", "Together these used 5.5 vCPU-hours."]}}